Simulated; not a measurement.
{"reaction": "TaF4(OtBu) → TaF4(OH) + Me2C=CH2", "what": "Loss of an alkene from OtBu in (tert-butoxo)tetrafluorotantalum, in the gas", "ligands": {"OtBu": "tert-butoxo", "OH": "hydroxo"}, "about": "Each species is calculated as one uncharged molecule in vacuum, in its lowest form found, whatever its form in a real solid, liquid or vapour. Molecules are chosen to fill series, and some have never been made.", "series": ["Loss of an alkene from X in TaF4X, in the gas", "Loss of an alkene from OtBu in Ta(OtBu)Z4, in the gas"], "method": {"program": "The DFT code, in Gaussian basis sets, with all electrons and scalar relativity (X2C).", "structures": "Shapes, conformers and spins were searched with the learned potential OrbMol-v2. The lowest few of each spin were then relaxed in PBE0-D3(BJ), which also gave the harmonic vibrations. That used x2c-TZVPPall on C and H, and the energies' basis on other atoms.", "energies": "Single points on those structures, each with a search for lower electronic states, in x2c-TZVPPall (quadruple zeta from K on) with added diffuse functions, and with no counterpoise correction. Open shells are unrestricted, and so is a singlet where that lowers it. Each species has the spin that is lowest in ωB97M-V, which is the main method. ωB97M(2) is a double hybrid.", "CCSD(T)": "On restricted Hartree–Fock orbitals, in x2c-TZVPPall, plus MP2's change on going to x2c-QZVPPall with added diffuse functions. Hf to Hg instead have cc-pwCVTZ-PP and cc-pwCVQZ-PP, with core potentials. The valence is correlated, with any shells just under it, and the rest is frozen. It isn't extrapolated to a complete basis.", "thermal_terms": "An ideal gas at 1 bar, of rigid rotors with PBE0-D3(BJ)'s unscaled harmonic vibrations. The entropy of modes under about 100 cm⁻¹ is damped by Grimme's formula. Only one conformer counts, so entropies and free energies of floppy molecules are rough. All the methods share these terms, and the spin–orbit shift.", "charges_and_bond_orders": "Intrinsic charges and spin populations come from the DFT code's own form of intrinsic atomic orbitals, and bond orders are Wiberg–Mayer indices in similar orbitals.", "spin_orbit_coupling": "Its shift is that of self-consistent two-component PBE0, in a triple-zeta basis with spin–orbit core potentials on heavy atoms. A light degenerate radical has its first-order lowering instead, and a free F, Cl or Br atom has its hydride's shift plus that lowering (an atom's from the DFT code's built-in PBE atom)."}, "check_against_measurements": "This kind of step is unchecked, as the check had no such case. On 16 measured enthalpies of reductive elimination (of H2, CH4, SiH4 or a halogen, mostly from groups 13 and 14), ωB97M-V is off by a mean of 11 kJ/mol (3.7%), and passes the marks that were set beforehand.", "check_of_the_search": "Of 139 random reactions that were searched again, with 2.5 times the effort and other random starts, 0 of 263 species and 2 of 32 saddles came out over 4 kJ/mol lower. The largest fall in a barrier was 41 kJ/mol (13%). The reaction enthalpies moved by a mean of 0.1 kJ/mol (0.04%). That leaves out 1 whose repeat hadn't ended.", "products_less_reactants": {"enthalpy_at_298_K_kJ_per_mol": {"ωB97M-V": 85.8, "PBE0-D3(BJ)": 90.6, "r²SCAN-D4": 86.5, "ωB97M(2)": 92.7, "CCSD(T)": 88.4}, "agreement": "The 5 values agree on its sign. They span 7 kJ/mol, or 8% of ωB97M-V's.", "its_parts_kJ_per_mol": {"ωB97M-V electronic energy": 96.6, "spin–orbit shift": 0.0, "PBE0-D3(BJ) zero-point energy": -12.3, "heating to 298 K": 1.3}, "PBE0-D3(BJ)_entropy_at_298_K_J_per_mol_K": 180, "ωB97M-V_Gibbs_energy_at_1_bar_kJ_per_mol": {"298 K": 32, "500 K": -7, "700 K": -47}, "D3(BJ)_dispersion's_part_of_PBE0's_value_kJ_per_mol": 14.3}, "barrier": {"path": "One step, in the reactant's spin, in which a hydrogen moves from the alkyl group's second carbon to the ligand's donor atom, whose bond to that group breaks. No other mechanism was searched, and one may be faster.", "search": "It's the lowest found in 24 tries with the learned potential OrbMol-v2, refined in PBE0-D3(BJ). Only the potential's own saddle, which lies close by, was followed downhill to both sides.", "check_against_measurements": "This kind of step is unchecked, as the check had no such case. A check on 9 measured activation energies (of β-hydride elimination from alkyls of B, Al and Ga, and of the decay of SiH4, Si2H6 and GeH4) missed its marks, as only 5 gave a saddle in PBE0. With ωB97M-V added for such saddles, 9 of the same cases give one, and ωB97M-V is off by a mean of 10 kJ/mol (6.3%), and most on Si2H6, whose saddle lies under its products. Its changes between like molecules are 83% off, and too few are clear for a verdict.", "from_the_separate_reactants_to_the_saddle_without_tunnelling": {"enthalpy_at_298_K_kJ_per_mol": {"ωB97M-V": 145.9, "PBE0-D3(BJ)": 147.4, "r²SCAN-D4": 134.3, "ωB97M(2)": 145.8, "CCSD(T)": 155.2}, "agreement": "The 5 values agree on its sign. They span 21 kJ/mol, or 14% of ωB97M-V's.", "its_parts_kJ_per_mol": {"ωB97M-V electronic energy": 160.9, "spin–orbit shift": -0.1, "PBE0-D3(BJ) zero-point energy": -16.0, "heating to 298 K": 1.1}, "PBE0-D3(BJ)_entropy_at_298_K_J_per_mol_K": 16, "ωB97M-V_Gibbs_energy_at_1_bar_kJ_per_mol": {"298 K": 141, "500 K": 137, "700 K": 134}, "D3(BJ)_dispersion's_part_of_PBE0's_value_kJ_per_mol": -1.3}, "saddle_in_PBE0-D3(BJ)": {"imaginary_wavenumber_cm⁻¹": 233, "breaking": [{"bond": "C–H", "length_Å": 1.136, "order": 0.71}, {"bond": "O–C", "length_Å": 2.719, "order": 0.03}], "forming": [{"bond": "O–H", "length_Å": 1.829, "order": 0.08}], "moving_hydrogen's_intrinsic_charge_e": 0.31, "centre's_intrinsic_charge_e": 2.04, "atoms_Å": "Ta 0.000 0.000 0.000; F 0.365 -1.642 -0.864; F 1.781 0.540 -0.340; F 0.051 1.283 1.464; F -1.143 -0.967 1.186; C -1.944 3.401 0.750; C -2.885 2.446 0.196; C -3.345 1.345 1.042; C -3.336 2.542 -1.160; O -1.070 0.871 -1.077; H -1.748 4.258 0.113; H -1.016 2.831 0.953; H -2.274 3.705 1.749; H -3.635 0.474 0.458; H -2.623 1.078 1.811; H -4.251 1.725 1.539; H -2.486 1.915 -1.577; H -4.252 1.999 -1.380; H -3.276 3.532 -1.603"}}, "rates": {"method": "Transition-state theory for this one path, with no tunnelling or recrossing. It's capped where the step or its reverse would outrun the collisions of hard spheres 5 Å across. It's the forward rate alone, in the high-pressure limit, so a small molecule at a reactor's pressure can be far slower, and a surface far faster. The rates aren't checked against measurements, and an error of 10 kJ/mol changes one 8-fold at 300 °C. The methods share their entropies, whose error can be tenfold too, and isn't in the spread.", "200 °C": {"log10_of_the_rate_per_s": {"ωB97M-V": -2.2, "PBE0-D3(BJ)": -2.4, "r²SCAN-D4": -1.0, "ωB97M(2)": -2.2, "CCSD(T)": -3.3}, "spread_across_methods_in_powers_of_ten": 2.3, "in_ωB97M-V": {"set_by": "the saddle", "ΔH_kJ_per_mol": 146, "log10_of_the_prefactor_of_exp(−ΔH/RT)_per_s": 13.9}}, "300 °C": {"log10_of_the_rate_per_s": {"ωB97M-V": 0.7, "PBE0-D3(BJ)": 0.5, "r²SCAN-D4": 1.7, "ωB97M(2)": 0.7, "CCSD(T)": -0.2}, "spread_across_methods_in_powers_of_ten": 1.9, "in_ωB97M-V": {"set_by": "the saddle", "ΔH_kJ_per_mol": 146, "log10_of_the_prefactor_of_exp(−ΔH/RT)_per_s": 14.0}}, "400 °C": {"log10_of_the_rate_per_s": {"ωB97M-V": 2.7, "PBE0-D3(BJ)": 2.6, "r²SCAN-D4": 3.6, "ωB97M(2)": 2.7, "CCSD(T)": 2.0}, "spread_across_methods_in_powers_of_ten": 1.6, "in_ωB97M-V": {"set_by": "the saddle", "ΔH_kJ_per_mol": 146, "log10_of_the_prefactor_of_exp(−ΔH/RT)_per_s": 14.1}}}, "species": [{"species": "TaF4(OtBu)", "name": "(tert-butoxo)tetrafluorotantalum", "formula": "C4H9F4OTa", "spin": "singlet", "starts_relaxed": {"by the learned potential": 32, "by DFT, until clearly higher": 3}, "in_PBE0-D3(BJ)": {"bonds_to_the_centre": [{"ligand": "F", "count": 2, "distances_Å": {"Ta–F": 1.882}, "bond_order": 0.77, "relaxed_force_constant_N_per_m": 421, "ligand's_intrinsic_charge_e": -0.49}, {"ligand": "F", "count": 2, "distances_Å": {"Ta–F": 1.864}, "bond_order": 0.8, "relaxed_force_constant_N_per_m": 426, "ligand's_intrinsic_charge_e": -0.48}, {"ligand": "OtBu", "count": 1, "distances_Å": {"Ta–O": 1.819}, "bond_order": 1.18, "relaxed_force_constant_N_per_m": 495, "ligand's_intrinsic_charge_e": -0.2}], "angles_degrees": {"F–Ta–F": [86, 87, 88, 133, 165], "F–Ta–O": [97, 98, 114]}, "centre's_charge_e": {"intrinsic": 2.15, "Bader": 3.19}, "dipole_moment_D": 4.73, "highest_filled_level_eV": -9.62, "orbital_gap_eV": 8.15, "zero_point_energy_kJ_per_mol": 353.7, "entropy_at_298_K_J_per_mol_K": 482, "strongest_harmonic_infrared_bands_[cm⁻¹,km/mol]": [[642, 220], [676, 186], [703, 135], [1056, 494], [1197, 126]], "atoms_Å": "Ta 0.000 0.000 0.000; F -0.379 -1.474 -1.107; F 0.183 -1.207 1.409; F 0.830 1.266 1.131; F 1.170 0.590 -1.326; C -3.853 1.575 -0.366; C -2.529 1.880 0.303; C -2.643 1.877 1.815; C -1.917 3.168 -0.212; O -1.630 0.805 -0.059; H -4.576 2.356 -0.126; H -4.248 0.620 -0.018; H -3.736 1.532 -1.449; H -1.669 2.052 2.274; H -3.322 2.668 2.137; H -3.035 0.923 2.169; H -0.943 3.342 0.248; H -2.567 4.010 0.031; H -1.796 3.129 -1.295"}}, {"species": "TaF4(OH)", "name": "tetrafluoro(hydroxo)tantalum", "formula": "HF4OTa", "spin": "singlet", "starts_relaxed": {"by the learned potential": 24, "by DFT, until clearly higher": 4}, "in_PBE0-D3(BJ)": {"bonds_to_the_centre": [{"ligand": "F", "count": 2, "distances_Å": {"Ta–F": 1.85}, "bond_order": 0.84, "relaxed_force_constant_N_per_m": 471, "ligand's_intrinsic_charge_e": -0.46}, {"ligand": "F", "count": 1, "distances_Å": {"Ta–F": 1.873}, "bond_order": 0.8, "relaxed_force_constant_N_per_m": 447, "ligand's_intrinsic_charge_e": -0.48}, {"ligand": "F", "count": 1, "distances_Å": {"Ta–F": 1.885}, "bond_order": 0.77, "relaxed_force_constant_N_per_m": 420, "ligand's_intrinsic_charge_e": -0.5}, {"ligand": "OH", "count": 1, "distances_Å": {"Ta–O": 1.867}, "bond_order": 1.06, "relaxed_force_constant_N_per_m": 411, "ligand's_intrinsic_charge_e": -0.31}], "angles_degrees": {"F–Ta–F": [89, 90, 123, 178], "F–Ta–O": [91, 118]}, "centre's_charge_e": {"intrinsic": 2.2, "Bader": 3.21}, "dipole_moment_D": 2.15, "highest_filled_level_eV": -11.15, "orbital_gap_eV": 8.92, "zero_point_energy_kJ_per_mol": 58.2, "entropy_at_298_K_J_per_mol_K": 372, "strongest_harmonic_infrared_bands_[cm⁻¹,km/mol]": [[366, 124], [569, 156], [664, 245], [699, 175], [3908, 227]], "atoms_Å": "Ta 0.000 0.000 0.000; F 1.756 -0.328 -0.482; F -0.582 -1.324 -1.191; F -0.854 -0.869 1.392; F 0.615 1.289 1.230; O -0.945 1.310 -0.937; H -0.976 2.242 -0.713"}}, {"species": "Me2C=CH2", "name": "isobutene", "formula": "C4H8", "smiles": "C=C(C)C", "spin": "singlet"}], "run_times": ["search over shapes, conformers and spins, with the learned potential OrbMol-v2, 3 runs (7 to 19 atoms): 18 to 102 s each on 4 vCPUs (AMD EPYC, Intel Xeon).", "PBE0-D3(BJ) relaxations and vibrations, in the DFT code (19 atoms): 525 s on 8 vCPUs (AMD EPYC).", "single points in four functionals, with PBE0's charges and bond orders, in the DFT code, 2 runs (19 atoms): 211 to 227 s each on 8 vCPUs (AMD EPYC).", "PBE0-D3(BJ) relaxations and vibrations, in the DFT code, 2 runs (7 to 12 atoms): 16 to 383 s each on 4 vCPUs (AMD EPYC).", "single points in four functionals, with PBE0's charges and bond orders, in the DFT code, 2 runs (7 to 12 atoms): 53 to 84 s each on 4 vCPUs (AMD EPYC).", "PBE0 single points without and with spin–orbit coupling, in the DFT code, 2 runs (19 atoms): 18 to 24 s each on 8 vCPUs (AMD EPYC).", "CCSD(T) in a triple-zeta basis, and MP2 in a quadruple-zeta one, in the DFT code, 2 runs (19 atoms): 25 s each on one H200.", "PBE0 single points without and with spin–orbit coupling, in the DFT code, 2 runs (7 to 12 atoms): 4 to 7 s each on 4 vCPUs (AMD EPYC).", "CCSD(T) in a triple-zeta basis, and MP2 in a quadruple-zeta one, in the DFT code (7 atoms): 34 s on 16 vCPUs (AMD EPYC).", "CCSD(T) in a triple-zeta basis, and MP2 in a quadruple-zeta one, in the DFT code (12 atoms): 16 s on 8 vCPUs (AMD EPYC).", "search for the saddle point, with the learned potential OrbMol-v2 (19 atoms): 559 s on 4 vCPUs (AMD EPYC).", "PBE0-D3(BJ) saddle search and vibrations, in the DFT code (19 atoms): 301 s on 8 vCPUs (AMD EPYC)."]}